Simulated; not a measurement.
{"material": "amorphous In₆₅Zn₂₂Zr₁₃ oxide", "family": "amorphous oxide semiconductors", "design": {"base": "In", "second": "Zr", "second_percent": 13, "third": "Zn", "third_percent": 22, "fourth": null, "fourth_percent": 0}, "nominal_atomic_percent": {"In": 26.48, "O": 59.27, "Zn": 8.96, "Zr": 5.3}, "method": "One cell of this glass, which learned potentials quenched from the melt and DFT then relaxed. One cell's values scatter about the glass's. Springs kept the hot anions from pairing. So fast a quench leaves more disorder than a real glass has, and the composition may really crystallise or unmix. VASP then calculated the cells in r²SCAN+rVV10 at one k-point, without spin. A cell counts as relaxed if no force is over 0.15 eV/Å. A learned potential proposes how the ions follow a strain or a field, and directions in which it slides are pinned. That can leave one cell's modulus a fifth too high. The moduli are Voigt's averages, an upper bound. Neighbours are counted within 1.32 times the cation's usual distance to its three nearest anions, and their means are over the cations. The mean bond length averages each kind of bond's median. The formation energy is from the elements' crystals and molecules, whose runs had their own cutoff and k-meshes, with no correction. The electrons' responses are plain r²SCAN's. The spectrum is of independent electrons on a finer mesh, with the empty bands raised by HSE06's shift. Tauc's line is fitted where α is 30,000 to 200,000 per cm, and no gap is given where it ends well below the cells' lowest transitions. The index is at 633 nm, from ε∞ in a finite field, with that spectrum's dispersion.", "check_against_measurements": {"summary": "Against measurements on dense films and bulk glasses of oxides and oxynitrides, this method's mean error, and its root-mean-square error in a change, were: density 1% low and 5% (45 cases); Young's modulus 18% low and 21% (29 cases); index 1% high and 3% (34 cases); dielectric constant κ 3% low and 37% (76 cases); Tauc gap 13% low and 23% (31 cases, and 1 with no value). Over amorphous materials of all sorts, they were 1% high and 2% for 50 bond lengths, and 1% high and 13% for 53 coordination numbers. No formation energy or thermal conductivity was compared.", "properties": {"density": {"bar": "met", "least_change_taken_as_resolved": "12%"}, "Young's modulus": {"bar": "missed, with an error in a change of 21% (23% among films), against a bar of 11% and 64% for predicting no change", "least_change_taken_as_resolved": "26%"}, "refractive index": {"bar": "missed, with an error in a change of 4.1% among films, against a bar of 3.5% and 19% for predicting no change", "least_change_taken_as_resolved": "7%"}, "dielectric constant κ": {"bar": "missed, with an error in a change of 37% (45% among films), against a bar of 15% and 90% for predicting no change", "least_change_taken_as_resolved": "57%"}, "mean bond length": {"bar": "missed, with an error in a change of 2.7% among films, against a bar of 2% and 22% for predicting no change", "least_change_taken_as_resolved": "4%"}, "mean coordination number": {"bar": "missed, with an error in a change of 13% (15% among films), against a bar of 10% and 69% for predicting no change", "least_change_taken_as_resolved": "17%"}}}, "atoms_in_the_cell": {"In": 26, "O": 58, "Zn": 9, "Zr": 5}, "density_g_per_cm3": 6.425, "youngs_modulus_gpa": 86.609, "mean_coordination": 5.35, "mean_bond_length_angstrom": 2.12, "formation_energy_ev_per_atom": -1.98, "bulk_modulus_gpa": 105.333, "shear_modulus_gpa": 31.772, "failures": [], "structure_from_the_learned_potential": {"cubic_cell_side_angstrom": 10.88, "positions_angstrom": {"In": [[9.244, 2.09, 0.72], [3.658, 7.896, 6.18], [7.918, 3.301, 3.222], [7.544, 9.615, 7.822], [10.425, 0.988, 8.983], [5.34, 9.045, 10.278], [8.454, 4.713, 6.187], [1.442, 2.01, 5.823], [5.985, 6.028, 4.899], [0.109, 4.066, 8.024], [7.142, 6.274, 1.398], [5.498, 2.733, 5.448], [2.502, 6.406, 3.462], [3.042, 0.381, 3.66], [8.416, 8.742, 4.119], [3.978, 0.513, 6.925], [6.133, 3.299, 0.385], [10.749, 0.364, 3.246], [5.167, 8.347, 2.717], [0.014, 6.437, 1.098], [9.233, 6.869, 8.636], [5.99, 6.134, 8.091], [2.382, 6.804, 9.106], [8.759, 1.207, 6.118], [0.579, 9.628, 6.277], [6.944, 2.41, 8.28]], "O": [[2.08, 4.919, 8.112], [7.585, 5.756, 9.368], [4.4, 7.22, 4.226], [9.377, 9.815, 2.579], [5.87, 4.166, 3.912], [6.49, 4.017, 6.919], [10.186, 8.326, 5.296], [9.098, 3.068, 7.278], [5.138, 2.827, 9.419], [10.111, 5.831, 7.008], [10.861, 4.342, 1.47], [7.313, 1.827, 1.743], [3.12, 7.582, 1.913], [8.83, 8.75, 9.258], [3.257, 0.439, 8.778], [6.576, 9.822, 3.339], [7.469, 2.012, 4.785], [2.173, 8.296, 7.622], [5.572, 7.535, 0.815], [5.259, 0.19, 10.718], [4.505, 5.967, 6.549], [8.93, 7.233, 0.951], [8.417, 0.639, 8.144], [10.545, 0.542, 5.366], [7.944, 4.369, 1.318], [4.626, 2.088, 1.462], [4.336, 5.947, 9.426], [4.721, 9.627, 6.006], [0.404, 6.142, 3.288], [10.397, 5.553, 9.755], [1.5, 9.955, 3.05], [7.816, 2.79, 10.106], [0.826, 2.123, 7.765], [7.179, 9.775, 0.716], [1.926, 5.947, 0.086], [2.08, 0.246, 0.405], [9.311, 4.423, 4.296], [0.342, 10.11, 8.264], [2.281, 10.869, 5.718], [5.977, 8.412, 8.432], [0.951, 4.05, 5.484], [3.512, 2.676, 6.241], [10.495, 2.877, 10.044], [9.847, 0.242, 0.017], [2.044, 6.66, 5.475], [2.565, 4.365, 3.113], [4.107, 10.108, 2.15], [7.117, 7.121, 3.403], [2.712, 3.169, 10.442], [7.872, 10.005, 5.799], [9.895, 2.22, 2.713], [1.48, 1.884, 3.633], [4.931, 1.115, 4.068], [7.375, 6.573, 6.388], [5.983, 1.097, 6.901], [5.216, 4.941, 1.306], [0.356, 8.506, 0.619], [3.168, 8.667, 10.231]], "Zn": [[2.69, 4.838, 6.233], [2.095, 9.807, 8.985], [6.112, 10.654, 5.061], [1.129, 4.0, 10.875], [4.252, 3.709, 2.572], [3.926, 6.2, 0.554], [8.834, 4.488, 10.278], [0.073, 6.534, 5.287], [3.674, 4.081, 9.022]], "Zr": [[3.54, 1.379, 10.559], [0.435, 3.882, 3.4], [2.113, 9.269, 1.181], [5.97, 0.313, 1.811], [9.106, 9.282, 0.536]]}}, "structure_relaxed_by_dft": {"cubic_cell_side_angstrom": 10.862, "positions_angstrom": {"In": [[9.257, 2.132, 0.736], [3.64, 7.877, 6.173], [7.89, 3.304, 3.22], [7.501, 9.61, 7.809], [10.403, 0.994, 8.972], [5.307, 9.035, 10.253], [8.44, 4.71, 6.18], [1.44, 1.995, 5.812], [5.971, 6.031, 4.892], [0.117, 4.057, 7.994], [7.129, 6.266, 1.372], [5.491, 2.731, 5.451], [2.491, 6.403, 3.45], [3.042, 0.378, 3.634], [8.396, 8.717, 4.112], [3.967, 0.514, 6.913], [6.128, 3.292, 0.374], [10.728, 0.354, 3.231], [5.163, 8.337, 2.705], [0.006, 6.415, 1.085], [9.216, 6.88, 8.617], [5.978, 6.124, 8.086], [2.357, 6.774, 9.1], [8.752, 1.193, 6.105], [0.581, 9.59, 6.264], [6.951, 2.406, 8.269]], "O": [[2.076, 4.907, 8.089], [7.575, 5.761, 9.369], [4.389, 7.224, 4.221], [9.361, 9.788, 2.577], [5.859, 4.161, 3.914], [6.486, 4.019, 6.918], [10.166, 8.299, 5.276], [9.089, 3.055, 7.259], [5.138, 2.81, 9.386], [10.088, 5.82, 7.007], [10.828, 4.305, 1.462], [7.317, 1.827, 1.746], [3.12, 7.581, 1.913], [8.798, 8.753, 9.243], [3.253, 0.413, 8.769], [6.567, 9.813, 3.338], [7.458, 2.017, 4.786], [2.141, 8.264, 7.607], [5.556, 7.52, 0.799], [5.283, 0.208, 10.674], [4.502, 5.954, 6.539], [8.913, 7.232, 0.964], [8.39, 0.639, 8.141], [10.539, 0.531, 5.355], [7.953, 4.369, 1.314], [4.63, 2.079, 1.461], [4.322, 5.934, 9.405], [4.722, 9.598, 6.023], [0.396, 6.112, 3.269], [10.403, 5.604, 9.752], [1.499, 9.917, 3.05], [7.819, 2.793, 10.09], [0.837, 2.106, 7.754], [7.155, 9.741, 0.729], [1.929, 5.931, 0.11], [2.06, 0.264, 0.426], [9.285, 4.439, 4.286], [0.314, 10.091, 8.243], [2.287, 10.839, 5.701], [5.956, 8.381, 8.415], [0.916, 4.032, 5.486], [3.499, 2.712, 6.247], [10.483, 2.908, 10.002], [9.832, 0.271, 0.036], [2.034, 6.639, 5.462], [2.564, 4.356, 3.13], [4.113, 10.105, 2.117], [7.1, 7.104, 3.388], [2.732, 3.167, 10.424], [7.872, 9.979, 5.794], [9.878, 2.224, 2.745], [1.484, 1.877, 3.613], [4.908, 1.127, 4.086], [7.364, 6.58, 6.386], [5.97, 1.091, 6.898], [5.221, 4.929, 1.311], [0.347, 8.493, 0.59], [3.143, 8.659, 10.212]], "Zn": [[2.7, 4.805, 6.208], [2.066, 9.777, 8.96], [6.102, 10.634, 5.063], [1.149, 3.985, 0.004], [4.241, 3.686, 2.576], [3.921, 6.178, 0.557], [8.848, 4.49, 10.245], [0.059, 6.497, 5.272], [3.679, 4.059, 8.969]], "Zr": [[3.537, 1.371, 10.541], [0.422, 3.864, 3.401], [2.103, 9.25, 1.169], [5.992, 0.308, 1.796], [9.093, 9.276, 0.524]]}}, "run_times": ["melt and quench on the learned potential PET-MAD-S 1.6 (with VASP's single points, to correct its pressure), 6 runs (98 to 99 atoms): 3,049 to 5,677 s each on 16 vCPUs (AMD EPYC).", "r²SCAN+rVV10 relaxation in VASP, 6 runs (98 to 99 atoms): 990 to 6,385 s each on 16 vCPUs (AMD EPYC, Intel Xeon).", "r²SCAN response to a field in VASP, 4 runs (98 to 99 atoms): 2,425 to 4,797 s each on 16 vCPUs (AMD EPYC, Intel Xeon).", "r²SCAN+rVV10 force constants in VASP, 4 runs (98 to 99 atoms): 1,503 to 1,954 s each on 16 vCPUs (AMD EPYC, Intel Xeon).", "r²SCAN+rVV10 elastic constants in VASP, 5 runs (98 to 99 atoms): 2,624 to 4,177 s each on 16 vCPUs (AMD EPYC, Intel Xeon).", "HSE06 levels in VASP, 4 runs (98 to 99 atoms): 309 to 406 s each on 16 vCPUs (AMD EPYC).", "r²SCAN optical spectrum in VASP, 4 runs (98 to 99 atoms): 1,312 to 2,127 s each on 16 vCPUs (AMD EPYC, Intel Xeon).", "r²SCAN+rVV10 elastic constants in VASP, with no result: 2,899 s on 16 vCPUs (Intel Xeon)."]}